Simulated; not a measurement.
{"title": "A matched pair for the selective deposition of Ru: Ru(dmbd)(CO)₃, with EtOH as the inhibitor, on Ru(0001) and on SiOCH", "precursor": "Ru(dmbd)(CO)₃ [tricarbonyl(2,3-dimethylbutadiene)ruthenium]", "inhibitor": "EtOH [ethanol]", "co-reactant": "H₂ [hydrogen]", "series": ["Selective deposition: each precursor, after EtOH [ethanol], on two surfaces. The first is bare Ru(0001), and the second is methylated amorphous SiO₂ (a model of SiOCH), with 2.8 Si–CH₃ and 1.4 OH per nm²", "Selective deposition: Ru(dmbd)(CO)₃ [tricarbonyl(2,3-dimethylbutadiene)ruthenium], after each inhibitor, on two surfaces. The first is bare Ru(0001), and the second is methylated amorphous SiO₂ (a model of SiOCH), with 2.8 Si–CH₃ and 1.4 OH per nm²"], "method": "Plane-wave PAW DFT, on periodic slabs. Learned potentials quenched any glass and proposed the poses and paths, and r²SCAN+rVV10 refined the lowest, so it gives the structures, bond lengths and charges. The other functionals' energies are single points on those structures, with hybrids only where the slab has a gap. A lower pose or path may exist, and only a few sorts of first reaction were searched. On a layer those were up to three sorts at what is left of the surface, and one attack on the inhibitor.", "known_errors": "Such calculations failed our test of whether they predict a measured selectivity. A kinetic rule, which we fixed beforehand, turned their energies into a call of growth on one surface, on the other, or with no selectivity. It was right for 22 of 50 published cases (44%), where always saying “no selectivity” is right for 25. Of the 25 selective cases it got 6 and had 3 backwards, and it called 9 of the other 25 selective. Where all the functionals agreed it was right for 19 of 38. On 24 further cases it got 11, as does that same guess. This tests the slabs, the energies and that rule together, and says nothing of any one energy's accuracy. The simpler comparisons of rates that are given here weren't tested themselves, and neither they nor the methods' agreement should be read as a forecast of whether or where a film grows. Each surface is one small, ideal patch, which is taken to stay as it is. A rate is that of the most reactive site that was found, however scarce, so a face with few such sites can seem as reactive as one with many. Steps, grain boundaries, dirt, later reactions, the precursor's decomposition in the gas and the growth of nuclei are left out, so a ratio of first steps' rates isn't a film's selectivity. This method's transition states missed our check against measurements: r²SCAN+rVV10 put 18 of 19, mostly of small molecules on silicon and metals, lower against the gas than experiments do, and was off by 0.38 eV on average (76% of their mean size, or 3.7 decades in a rate at 250 °C), and rev-vdW-DF2 by 0.30 eV (59%). A second check judged r²SCAN+rVV10's mean errors by pass marks that we fixed beforehand. Its measurements are mostly of small molecules, and its desorptions mostly of weakly bound ones, near 200 K. The 55 free-energy barriers to desorption from metals were 22% off, mostly too high, which passes, but is no better than guessing one value for all (rev-vdW-DF2 was 30% off, mostly too low, and misses). Without Au and Ag r²SCAN+rVV10's error is 32%, which would miss. The 31 on bare oxides and graphite were 18% off, which passes (rev-vdW-DF2 was 29% off, and misses). The 20 prefactors of desorption were 1.5 decades off, mostly too high, which only just passes, but is no better than guessing one value for all. The 16 free-energy barriers to a first reaction on metals were 26% off, mostly too low, which misses (rev-vdW-DF2 was 26% off, mostly too low, and misses). The 14 free-energy barriers to a layer's decomposition on metals were 51% off, mostly too high, which misses, and is no better than guessing one value for all (rev-vdW-DF2 was 50% off, and misses). The worst was four times too high, in a perfect layer that left its fragments no free site, and 3 more layers gave no value. The 10 chances that a precursor reacts at a collision were 4.2 decades off, too high in 8, which misses, and is no better than guessing one value for all (rev-vdW-DF2 was 4.0 decades off, too high in 8, and misses). About half of those references are our estimates from the dose that saturates a face, whereas the calculation is for its best site. The 12 chances that H₂ or CH₄ reacts at a collision with a metal were 1.6 decades off, too high in 12, which passes (rev-vdW-DF2 was 1.0 decades off, too high in 10, and passes). The 43 full layers' densities were 27% off, which misses. On metals the outcome was right for 42 of 43 molecules that react on heating, and 18 of 27 that leave whole, which misses. Another 5 of its slowest cases hadn't ended. No rate was checked for a precursor of Mo, Ru or Hf, on a native oxide, or for any precursor on a layer. The SiOCH slab may not be in its lowest form. ", "definitions": "Energies are electronic ones, in eV, with no zero-point term. A binding energy, a top and a reaction energy count from the surface and the molecule apart, and are negative where they lie lower. A reaction's top is its highest saddle, or what stands in for one, and its products may lie higher still. Its barrier is that top above the whole molecule's bound state, as it's given. No barrier was searched between that state and the gas or a path's start, so the desorption barrier is taken as the binding's size. A reaction's values are those of the site where its path was followed, and its product may lie lower at another. A table of the fastest reaction's rates takes each method's own fastest at each temperature. But on a layer each reaction's way in from the gas was followed too, and gives the top where it's the harder step. A layer's loss counts from the intact layer, with any co-reactant apart. It's that of one of the better-held molecules, so a weaker one may go sooner, and the last ones later. A method that has no value for it is given r²SCAN+rVV10's in the fates. Those and the uptakes are a freshly dosed layer's, before any co-reactant. A star marks what is bound to the surface, and ·H a molecule or ligand that has taken up a hydrogen.", "rates": {"about": "Rates are by transition-state theory, from each named method's energies on r²SCAN+rVV10's structures, with a value for each temperature. The spread is the range of the methods' logarithms. rev-vdW-DF2 and optB88-vdW are close kin, so their agreement shows little. Gases are ideal, with their translation, rigid rotation, symmetry number and spin. Calculated vibrations are r²SCAN+rVV10's harmonic ones, of the whole molecule and of the surface's light atoms that it engages. A small imaginary one counts as real, and any under 50 cm⁻¹ is raised to that. Estimated vibrations come from a rule of ours, which turns a gas's rigid motions into soft vibrations and is fitted to calculated ones, so their prefactors are only typical ones. On 919 calculated states, most of them outside that fit, it misses the free energy's thermal part by 12% on average (about 13-fold in a rate at 280 °C), and by far more with bulky ligands, so it's shifted to match a like calculated state where there is one. For a bulky precursor that is bonded or reacting on an insulator's layer, that shift instead comes from fits of ours to how tightly its structure is held, made on about 4,000 calculated states. With each face left out in turn, they miss those states' thermal part by 5% on average (about threefold in a rate at 250 °C). They're less sure in the most crowded states, and at a top that is no saddle. On a conductor's layer the same fits are used, and are less sure, since they were made on insulators. They're corrected there by half of their mean miss on the clean face, for that precursor or else for others. Every site is taken to cover 0.2 nm², to match the calculated one, to ignore its neighbours and to trap each molecule that strikes it while it's empty. Desorption follows from that by detailed balance. “At once” marks a constant over kT/h, about 10¹³ s⁻¹, where this theory fails and no spread is given. A reaction's rate is how fast an unreacted site is converted for good, if that were its only reaction. A product can fall back until its by-product leaves, or until a further step uses it up, which is assumed to take a second. Only the time that a site spends unreacted is counted, unless a reaction's note says otherwise, so a rate can exceed that step's. A reaction with no barrier, whose product lies below the bound molecule, is taken straight from the gas, with no wait as that molecule, so its rate is an upper limit. A layer's group that leaves as a molecule counts as lost only once it's in the gas. An H atom that splits off an arriving molecule on a metal is assumed not to return. The rate includes the wait for a molecule, so it can't exceed the collisions, and methods that all reach that limit may still differ on the barrier. Tunnelling, other conformers and a weakly bound molecule's free gliding are left out, so the spread isn't the whole error. These are single steps on an ideal face, and not rates of growth.", "celsius": [150, 250, 350], "pressures_Pa": {"precursor": 10, "inhibitor": 100, "co-reactant": 100}}, "surfaces": {"Ru(0001)": {"is": "bare Ru(0001)", "work_function_eV": {"r²SCAN+rVV10": 5.15}}, "SiOCH": {"is": "methylated amorphous SiO₂ (a model of SiOCH), with 2.8 Si–CH₃ and 1.4 OH per nm²", "note": "This is one patch of 1.5 nm² of one glass, whose sites differ from each other and from other patches'. It has strained small rings, and hollows about 5 Å deep. Its methyls are all on top, where a real low-k film also has them inside, and often pores.", "slab's_band_edges_from_the_vacuum_eV": {"r²SCAN+rVV10": {"highest_filled": -7.73, "lowest_empty": -1.43}, "HSE06-D3(BJ)": {"highest_filled": -8.57, "lowest_empty": -1.24}}}}, "precursor_on_the_clean_surfaces": {"Ru(0001)": {"whole_molecule": {"held_by": "9 bonds between its C and the face's Ru, 3 bonds between its O and the face's Ru and 3 bonds between its Ru and the face's Ru", "shortest_distances_Å": {"its C to the face's Ru": 2.13, "its O to the face's Ru": 2.13, "its Ru to the face's Ru": 2.76}, "its_most_stretched_bond": "C–O, by 9%", "bader_charge_of_the_bound_molecule_e": -1.48, "binding_energy_eV": {"r²SCAN+rVV10": -4.14, "rev-vdW-DF2": -3.49, "optB88-vdW": -3.22, "spread": "0.92 eV (22%)"}, "vibrations": "calculated", "desorption": {"log10_prefactor_per_second_at_250_C": 20.8, "log10_rate_constant_per_second": {"r²SCAN+rVV10": [-28.4, -19.0, -12.6], "rev-vdW-DF2": [-20.7, -12.7, -7.4], "optB88-vdW": [-17.4, -10.1, -5.1], "spread": [11.0, 8.9, 7.5]}}}, "fastest_reaction_by_r²SCAN+rVV10_at_250_C": {"equation": "Ru(dmbd)(CO)₃ → Ru(dmbd)(CO)₂* + CO*", "doubts": ["Some of these results are doubtful; see the notes after them."], "sort": "scission of its Ru–CO bond", "bader_charge_of_the_gas's_atoms_at_its_end_e": -1.04, "reaction_energy_eV": {"r²SCAN+rVV10": -4.6, "rev-vdW-DF2": -3.95, "optB88-vdW": -3.8, "spread": "0.80 eV (17%)"}, "vibrations": "calculated", "notes_on_the_results": {"doubts": ["No barrier was found on the path to its product, so its rate is an upper limit.", "Its reaction energy is that of a lower form of the product, to which no way was calculated."]}}, "other_reactions": [{"equation": "Ru(dmbd)(CO)₃ → C₉H₉O₃Ru* + H*, by C–H scission", "doubts": ["Some of these results are doubtful; see the notes after them."], "r²SCAN+rVV10": {"reaction_energy_eV": -4.82}, "notes_on_the_results": {"doubts": ["In its product's settled form a further bond (Ru–C) is 43% longer than in the gas, and so has all but parted.", "Its reaction energy is that of a lower form of the product, to which no way was calculated."]}}]}, "SiOCH": {"cell": "1.45 nm², 109 atoms before the gas, 1×1 k-points and 540 eV", "whole_molecule": {"held_by": "1 hydrogen bond between its O and the face's H", "shortest_distances_Å": {"its O to the face's H": 2.14}, "bader_charge_of_the_bound_molecule_e": 0.0, "binding_energy_eV": {"r²SCAN+rVV10": -0.69, "rev-vdW-DF2": -0.59, "optB88-vdW": -0.89, "HSE06-D3(BJ)": -0.77, "ωB97M-V": -0.72, "spread": "0.30 eV (43%)"}, "vibrations": "calculated", "desorption": {"log10_rate_constant_per_second": {"r²SCAN+rVV10": [11.8, "at once", "at once"], "rev-vdW-DF2": [12.9, "at once", "at once"], "optB88-vdW": [9.3, 11.1, 12.3], "HSE06-D3(BJ)": [10.8, 12.3, "at once"], "ωB97M-V": [11.3, 12.7, "at once"], "spread": [3.6, null, null]}}}, "fastest_reaction_by_r²SCAN+rVV10_at_250_C": {"equation": "O–H* + Ru(dmbd)(CO)₃ → O–Ru(CO)₃(dmbd·H)*", "doubts": ["Some of these results are doubtful; see the notes after them."], "sort": "addition of the face's O–H to its dmbd ligand and its Ru", "lengths_at_its_top_Å": {"O–H, parting": 1.56, "H–C, forming": 1.22, "Ru–O, forming": 2.97}, "bader_charge_of_the_gas's_atoms_at_its_end_e": 0.7, "reaction_energy_eV": {"r²SCAN+rVV10": -0.7, "rev-vdW-DF2": -0.55, "optB88-vdW": -0.91, "HSE06-D3(BJ)": -0.66, "ωB97M-V": -0.73, "spread": "0.36 eV (51%)"}, "vibrations": "calculated", "log10_prefactor_per_second_at_250_C": 12.1, "notes_on_the_results": {"doubts": ["By r²SCAN+rVV10 at 250 °C its product mostly falls back, so its rate rests on the assumed further step, and would be higher if that is quicker.", "A path with a saddle 0.34 eV lower was passed over, for its poorer product or its other stages."]}}, "other_reactions": [{"equation": "Ru(dmbd)(CO)₃ → Ru(dmbd)(CO)₂* + CO", "r²SCAN+rVV10": {"reaction_energy_with_the_by_product_in_the_gas_eV": 1.06}}]}}, "inhibitor_on_the_clean_surfaces": {"Ru(0001)": {"whole_molecule": {"held_by": "1 bond between its O and the face's Ru", "shortest_distances_Å": {"its O to the face's Ru": 2.25}, "bader_charge_of_the_bound_molecule_e": 0.02, "binding_energy_eV": {"r²SCAN+rVV10": -1.01, "rev-vdW-DF2": -0.82, "optB88-vdW": -0.85, "spread": "0.19 eV (19%)"}, "vibrations": "calculated", "desorption": {"log10_prefactor_per_second_at_250_C": 16.4, "log10_rate_constant_per_second": {"r²SCAN+rVV10": [5.4, 7.5, 8.9], "rev-vdW-DF2": [7.6, 9.3, 10.5], "optB88-vdW": [7.2, 9.0, 10.2], "spread": [2.2, 1.8, 1.6]}}}, "fastest_reaction_by_r²SCAN+rVV10_at_250_C": {"equation": "EtOH → C₂H₅O* + H*, by C–H scission", "doubts": ["Some of these results are doubtful; see the notes after them."], "sort": "scission of one of its C–H bonds", "lengths_at_its_top_Å": {"C–H, parting": 1.52}, "bader_charge_of_the_gas's_atoms_at_its_end_e": -0.55, "vibrations": "calculated", "log10_prefactor_per_second_at_250_C": 12.0, "notes_on_the_results": {"doubts": ["By r²SCAN+rVV10 at 250 °C its H could return within a second, so its rate holds only if that H is carried off."]}}, "other_reactions": [{"equation": "EtOH → OEt* + H*, by O–H scission"}]}, "SiOCH": {"cell": "1.45 nm², 109 atoms before the gas, 1×1 k-points and 540 eV", "whole_molecule": {"held_by": "1 hydrogen bond between its O and the face's H and 1 hydrogen bond between its H and the face's O", "shortest_distances_Å": {"its O to the face's H": 1.7, "its H to the face's O": 2.17}, "bader_charge_of_the_bound_molecule_e": 0.03, "binding_energy_eV": {"r²SCAN+rVV10": -0.77, "rev-vdW-DF2": -0.73, "optB88-vdW": -0.86, "HSE06-D3(BJ)": -0.78, "ωB97M-V": -0.77, "spread": "0.13 eV (17%)"}, "vibrations": "calculated", "desorption": {"log10_prefactor_per_second_at_250_C": 16.5, "log10_rate_constant_per_second": {"r²SCAN+rVV10": [8.6, 10.2, 11.2], "rev-vdW-DF2": [9.2, 10.6, 11.5], "optB88-vdW": [7.6, 9.3, 10.4], "HSE06-D3(BJ)": [8.6, 10.1, 11.1], "ωB97M-V": [8.6, 10.2, 11.2], "spread": [1.6, 1.3, 1.1]}}}, "fastest_reaction_by_r²SCAN+rVV10_at_250_C": {"equation": "OH* + EtOH → OEt* + H₂O", "sort": "condensation of its O–H with the face's O–H group", "lengths_at_its_top_Å": {"O–H, parting": 1.13, "Si–O, parting": 1.86, "H–O, forming": 1.32, "Si–O, forming": 1.79}, "reaction_energy_with_the_by_product_in_the_gas_eV": {"r²SCAN+rVV10": -0.18, "rev-vdW-DF2": -0.18, "optB88-vdW": -0.26, "HSE06-D3(BJ)": -0.2, "ωB97M-V": -0.22, "spread": "0.08 eV (44%)"}, "desorption_barrier_of_the_by_product_eV": {"r²SCAN+rVV10": 0.34, "rev-vdW-DF2": 0.3, "optB88-vdW": 0.35, "HSE06-D3(BJ)": 0.31, "ωB97M-V": 0.31, "spread": "0.05 eV (15%)"}, "vibrations": "calculated and estimated", "log10_prefactor_per_second_at_250_C": 11.6}, "other_reactions": [{"equation": "EtOH → OEt* + H*, by O–H scission, opening one of the face's Si–O bonds", "notes_on_the_results": {"doubts": ["At 250 °C its product mostly falls back."]}}]}}, "inhibitor_layers": {"Ru(0001)": {"form": "a layer of C₂H₅O from EtOH, held by O–Ru bonds (EtOH → C₂H₅O* + ½ H₂)", "molecules_in_the_cell": 9, "molecules_per_nm2": 5.7, "height_Å": 4.6, "bonds_to_the_face": {"O–Ru": {"for_each_molecule": 2.6, "mean_Å": 2.17}}, "share_of_the_face_hidden_from_above": 0.93, "widest_opening_from_above_Å": 1.1, "widest_opening_with_one_missing_Å": 1.6, "energy_of_adding_the_first_eV": {"r²SCAN+rVV10": -1.15, "rev-vdW-DF2": -1.01, "optB88-vdW": -1.08, "spread": "0.14 eV (12%)"}, "loss_by_heat": {"equation": "C₂H₅O* → C₂H₄O + H*", "doubts": ["Some of these results are doubtful; see the notes after them."], "note": "In r²SCAN+rVV10 its top is crossed far faster than this, and the rate is set by the escape of what leaves.", "reaction_energy_with_the_by_product_adsorbed_eV": {"r²SCAN+rVV10": -0.02, "rev-vdW-DF2": -0.02, "optB88-vdW": 0.07, "spread": "0.09 eV"}, "reaction_energy_with_the_by_product_in_the_gas_eV": {"r²SCAN+rVV10": 1.34, "rev-vdW-DF2": 1.13, "optB88-vdW": 1.29, "spread": "0.21 eV (16%)"}, "vibrations": "calculated", "log10_rate_per_molecule_per_second": {"r²SCAN+rVV10": [3.2, 6.1, 8.0], "rev-vdW-DF2": [5.7, 8.0, 9.2], "optB88-vdW": [4.8, 7.2, 8.6], "spread": [2.5, 1.9, 1.2]}, "notes_on_the_results": {"doubts": ["The layer is crowded, in that its weakest molecule gains 0.6 eV less than a lone one in r²SCAN+rVV10. Any one molecule's loss can relieve that, so a fast loss may only thin the layer."]}}}, "SiOCH": {"height_Å": 2.4, "bonds_to_the_face": {"O–Si": {"for_each_molecule": 1.0, "mean_Å": 1.63}}, "hydrogen_bonds": {"the face's O–H to its O": {"for_each_molecule": 0.4, "mean_Å": 1.77}}, "share_of_the_face_hidden_from_above": 0.6, "widest_opening_from_above_Å": 4.0, "widest_opening_with_one_missing_Å": 4.1, "face's_protons_left_in_the_cell": {"O–H": 7}, "energy_of_adding_the_first_eV": {"r²SCAN+rVV10": -1.29, "rev-vdW-DF2": -1.25, "optB88-vdW": -1.39, "HSE06-D3(BJ)": -1.29, "ωB97M-V": -1.29, "spread": "0.14 eV (11%)"}, "notes_on_the_results": {"doubts": ["By r²SCAN+rVV10 this form wouldn't be taken up in 100 s at 100 Pa and then stay for a second, between 100 and 300 °C, so the layer may not form."]}}}, "precursor_on_a_full_layer": {"Ru(0001)": {"note": "These take the layer as given, though r²SCAN+rVV10 doesn't show it to stay at 150 or 250 or 350 °C.", "cell": "1.57 nm², with 172 atoms in the slab and its layer, 2×2 k-points and a cutoff of 540 eV", "whole_molecule": {"held_by": "no bond or hydrogen bond, going by distances", "shortest_distances_Å": {"its O to an inhibitor's H": 2.6}, "height_of_its_Ru_above_the_undisturbed_layer's_highest_heavy_atom_Å": 2.7, "bader_charge_of_the_bound_molecule_e": -0.02, "binding_energy_eV": {"r²SCAN+rVV10": -0.49, "rev-vdW-DF2": -0.37, "optB88-vdW": -0.6, "spread": "0.23 eV (47%)"}, "vibrations": "estimated", "desorption": {"log10_rate_constant_per_second": {"r²SCAN+rVV10": ["at once", "at once", "at once"], "rev-vdW-DF2": ["at once", "at once", "at once"], "optB88-vdW": [12.7, "at once", "at once"]}}}, "other_reactions": [{"equation": "Ru(dmbd)(CO)₃ → C₉H₉O₃Ru* + H*, by C–H scission", "doubts": ["Some of these results are doubtful; see the notes after them."], "notes_on_the_results": {"doubts": ["Its saddle wasn't followed down to the reactants and the products.", "The search moved inhibitors by up to 1.9 Å across the face, and the energies include that. No barrier to those moves was calculated, so the layer may block more than this shows."]}}, {"equation": "[C₂H₅O]* + Ru(dmbd)(CO)₃ → [C₂H₅O]Ru(dmbd)(CO)₂* + CO, where the inhibitor's group is in square brackets, and the product has changes beyond this equation (1 more CO parted from the Ru)", "doubts": ["Its by-product was started where a simple model of dispersion holds it well, so it may bind more strongly elsewhere on the surface.", "Some of these results are doubtful; see the notes after them."], "r²SCAN+rVV10": {"reaction_energy_with_the_by_product_in_the_gas_eV": 0.82}, "notes_on_the_results": {"doubts": ["Its saddle wasn't followed down to the reactants and the products.", "Other bonds changed too, or an inhibitor was pushed up, and the energies include that."]}}]}, "SiOCH": "It wasn't calculated, since this layer isn't shown to stay at any of these temperatures, by any of the methods."}, "precursor_on_a_layer_with_one_molecule_missing": {"Ru(0001)": {"note": "These take the layer as given, though r²SCAN+rVV10 doesn't show it to stay at 150 or 250 or 350 °C.", "cell": "1.57 nm², with 164 atoms in the slab and its layer, 2×2 k-points and a cutoff of 540 eV", "whole_molecule": {"held_by": "no bond or hydrogen bond, going by distances", "shortest_distances_Å": {"its O to an inhibitor's H": 2.66}, "height_of_its_Ru_above_the_undisturbed_layer's_highest_heavy_atom_Å": 2.9, "bader_charge_of_the_bound_molecule_e": -0.01, "binding_energy_eV": {"r²SCAN+rVV10": -0.44, "rev-vdW-DF2": -0.33, "optB88-vdW": -0.54, "spread": "0.21 eV (48%)"}, "vibrations": "estimated", "desorption": {"log10_rate_constant_per_second": {"r²SCAN+rVV10": ["at once", "at once", "at once"], "rev-vdW-DF2": ["at once", "at once", "at once"], "optB88-vdW": ["at once", "at once", "at once"]}}}, "other_reactions": [{"equation": "Ru(dmbd)(CO)₃ → C₉H₉O₃Ru* + H*, by C–H scission", "doubts": ["Some of these results are doubtful; see the notes after them."], "r²SCAN+rVV10": {"reaction_energy_eV": 0.22}, "notes_on_the_results": {"doubts": ["Its saddle wasn't followed down to the reactants and the products.", "The search moved inhibitors by up to 1.8 Å across the face, and the energies include that. No barrier to those moves was calculated, so the layer may block more than this shows."]}}], "notes_on_the_results": {"doubts": ["The whole precursor binds more strongly once it has entered between the inhibitors, which is listed as a reaction."]}}, "SiOCH": "It wasn't calculated, since this layer isn't shown to stay at any of these temperatures, by any of the methods."}, "comparison": {"about": "These are calculated steps on ideal slabs, and no forecast of whether or where a film grows, even where the methods agree. A rule that we built on such steps called 22 of 50 published cases of selective deposition rightly (44%), where always saying “no selectivity” gets 25. What follows comes from the same states as the rates above. The precursor's uptake is how often an empty site gains it for at least a second. Where the bound molecule stays that long, every collision is assumed to count, less any that a calculated saddle before that state turns back. Otherwise it's the collisions times the chance of its likeliest reaction that leaves its central atom there. It has a range where a product can fall back or carry that atom off, or where the whole molecule, if it ignored its neighbours, would fill most sites but leaves within a second, as the further step that uses that state up takes a second or no time. Where r²SCAN+rVV10 has a by-product leave within that second, its calculated exit is the further step, and gives no range. By our own criterion the inhibitor stays where a lone molecule takes the layer's form within 100 s at 100 Pa, and then can't return to the gas within a second. A form that loses an H to a metal, or an acidic one to a bare metallic nitride's N or a metal's adsorbed O (whose hop to the metal is assumed), stays instead unless it's over 0.2 eV uphill in free energy, with that H adsorbed or gone as H₂ at 0.1 Pa, and always where we lack the H's energy. The layer is then taken to be complete, unless heat removes one of its molecules, or takes one over the top of a scission on a metal (other than a β hydrogen's), within a second, which may only thin it, and the precursor then has no rate. Nor has it where a form that wouldn't last crosses such a top, or loses one of two fragments other than H, sooner than it returns to the gas. Otherwise, where no form stays the surface is taken to be clean, though a few molecules may still break there, and where only another form does, whose layer wasn't calculated, the precursor has no rate. A layer is full by our own cut-off on what a further molecule gains, and a missing molecule's site is as it was before the inhibitor came. Further bonds, cross-links and reactions of a molecule's leftover ligands are left out, and only a few sorts of loss were searched. A form that has given off a by-product is assumed not to return, though on a hydroxylated oxide it might, by taking a neighbouring OH's proton.", "the_inhibitor's_fate": {"Ru(0001)": {"r²SCAN+rVV10": ["thins or decomposes", "thins or decomposes", "thins or decomposes"], "rev-vdW-DF2": ["thins or decomposes", "thins or decomposes", "thins or decomposes"], "optB88-vdW": ["thins or decomposes", "thins or decomposes", "thins or decomposes"]}, "SiOCH": {"r²SCAN+rVV10": ["has no known fate (its layer's energies and a lone molecule's disagree)", "has no known fate (its layer's energies and a lone molecule's disagree)", "doesn't stay"], "rev-vdW-DF2": ["doesn't stay by the paths that were found", "has no known fate (its layer's energies and a lone molecule's disagree)", "doesn't stay"], "optB88-vdW": ["has no known fate (its layer's energies and a lone molecule's disagree)", "has no known fate (its layer's energies and a lone molecule's disagree)", "doesn't stay"], "HSE06-D3(BJ)": ["has no known fate (its layer's energies and a lone molecule's disagree)", "has no known fate (its layer's energies and a lone molecule's disagree)", "doesn't stay"], "ωB97M-V": ["has no known fate (its layer's energies and a lone molecule's disagree)", "has no known fate (its layer's energies and a lone molecule's disagree)", "doesn't stay"]}}, "log10_of_the_precursor's_uptake_on_Ru(0001)_over_that_on_SiOCH": {"without the inhibitor": {"r²SCAN+rVV10": [13.3, "12.0 to 13.6", "11.1 to 13.7"], "rev-vdW-DF2": [14.3, "12.6 to 15.0", "11.6 to 14.0"], "optB88-vdW": [10.5, "9.7 to 11.5", "9.2 to 11.7"], "spread": [3.8, 3.5, 2.4]}}, "at_250_C": {"the inhibitor": "By r²SCAN+rVV10, on Ru(0001) the inhibitor thins or decomposes, and on SiOCH it has no known fate (its layer's energies and a lone molecule's disagree). On Ru(0001) the layer's form lasts only if the H that it loses is carried off. On Ru(0001) heat removes a better-held molecule of the layer in about 10^-6 s (C₂H₅O* → C₂H₄O + H*, +1.3 eV). What that leaves can differ from the calculated gap. On SiOCH the inhibitor would react in about 10^4.2 s, so a longer dose or a slightly lower barrier would leave some of it. ", "without the inhibitor": "By r²SCAN+rVV10, on Ru(0001) the precursor binds by 4.1 eV and stays, and is assumed to be taken up at every collision, which is an upper limit, as any barrier on its way in is left out. On SiOCH the precursor is taken up by reacting (O–H* + Ru(dmbd)(CO)₃ → O–Ru(CO)₃(dmbd·H)*), at about 10^-9 s⁻¹, or at about 10^-8 s⁻¹ if that product, which can fall back, is used up at once. On SiOCH that reaction may have an easier way than the one that is given, so the rate may be too low. Its calculated uptake is at least tenfold faster on Ru(0001) by all 3 methods."}}}